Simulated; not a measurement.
{"formula": "GeIrS3", "space_group": "P2_1/m", "property": "Mössbauer parameters", "of": {"nucleus": "193Ir"}, "method": {"name": "r²SCAN+rVV10", "program": "dft", "known_error": "These runs use's own PAW data, which differ from the ground state's."}, "notes": ["Spin–orbit coupling is left out, which can move the gradients at and beside Ir. In our tests it moved some heavy elements' by next to nothing, and Bi's in Bi₂Se₃ by over half."], "structure": {"cell": {"a": 6.128, "b": 3.544, "c": 8.623, "beta": 91.56}, "sites": [["Ge", "2e", 0.0825, 0.25, 0.201], ["Ir", "2e", 0.4199, 0.25, 0.8254], ["S", "2e", 0.0936, 0.25, 0.6714], ["S", "2e", 0.4273, 0.25, 0.3185], ["S", "2e", 0.7099, 0.25, 0.0165]], "relaxed_in": "r²SCAN+rVV10", "starting_structure": "a calculated one from the Alexandria database"}, "values": {"sites": {"Ir": {"isomer_shift_mm_per_s": -0.57, "quadrupole_splitting_mm_per_s": 1.54, "Vzz_1e21_V_per_m2": 9.35, "asymmetry": 0.64, "Vzz_axis": "along a"}}}, "ground_state": {"method": "r²SCAN+rVV10", "program": "dft", "energy_above_hull_meV_per_atom": 107, "magnetic_order": "none"}, "notes_on_the_results": {"notes": ["The parameters are for atoms at rest. Velocities are for the γ ray of 73 keV. The splitting has the sign of eQVzz, for the ground level's tabulated quadrupole moment Q of +751 mb (Stone, IAEA, INDC(NDS)-0833, 2021).", "By Löwdin's projections in the DFT code, Ir's d orbitals hold 7.83 electrons, and dxy + dx²−y² − (dxz + dyz)/2 − dz² is +0.04, with z along the axis of Vzz. These counts move charge from anions to cations, so they compare only between sites with like neighbours, and to about 0.03 electron. A positive imbalance makes Vzz more positive, but uneven p orbitals, which aren't counted, often outweigh it.", "The isomer shift is against Ir metal, from the density at the nucleus by a straight line that is fitted to the measured shifts of 7 sites. So few sites make the known error itself unsure, and five of them are complex ions, which we calculated in salts of our own choice."]}, "run_times": {"this_property": ["r²SCAN+rVV10 single point with electric field gradients (10 atoms, 2,100 k-points): 51 s on 16 vCPUs (Intel Xeon).", "r²SCAN+rVV10 single point with electric field gradients on a coarser k-mesh as a check (10 atoms, 972 k-points): 1.8 min on 4 vCPUs (Intel Xeon).", "r²SCAN+rVV10 single point (10 atoms, 448 k-points): 15 s on 16 vCPUs (AMD EPYC).", "Together these used 25 vCPU-minutes."]}}